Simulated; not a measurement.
{"formula": "SrMoF7", "space_group": "P2_1", "property": "piezoelectric response", "method": {"name": "r²SCAN+U (U = 2.7 eV on Mo), from the Berry phases and stresses of strained cells, the Born charges and the vibrations at Γ, at 0 K, with those charges from Berry phases, and with the electronic permittivity in HSE06, in its magnetic order", "program": "dft", "known_error": "In our tests of r²SCAN on three crystals like wurtzite, d₃₃ was 2 to 20% from the measured one, and a soft crystal's coefficients, or those whose electrons' and atoms' parts largely cancel, can be much further off; none of those tests was on a magnet."}, "notes": ["Perturbation theory here doesn't take r²SCAN with spin, so the electronic permittivity, on which k² and g rest in part, is HSE06's. In our tests HSE06's electronic permittivity was 5% below the measured one in MnO, and 7 to 25% below PBEsol+U's in four oxides.", "The coefficients are the independent ones of one domain, in Voigt's notation, with x along a and y in the plane of a and b. e is for a held strain, and d for a free crystal. Both change sign in the inverted crystal.", "The remaining notes are on the crystal's structure and ground state.", "The gap in r²SCAN+U may be too narrow, but a U on Mo or W can also open a gap in a crystal that is really a metal.", "r²SCAN+U can choose the wrong magnetic order, or give one to a crystal that really has none.", "A U can give moments to a compound with one d electron that really has none, as it does the metal SrVO₃, and VO₂, whose ions really pair.", "With a U, an order of the d orbitals can distort a crystal far more than it really does."], "caution": "Some of these results are doubtful; see the notes after them.", "values": {"largest_longitudinal_e_C_per_m2": 0.12, "largest_longitudinal_d_pC_per_N": 2.0, "largest_shear_d_pC_per_N": 5.0, "size_of_hydrostatic_d_pC_per_N": 0.1, "largest_longitudinal_g_mV_m_per_N": 23.2, "largest_thickness_coupling_k2_percent": 0.2, "largest_shear_thickness_coupling_k2_percent": 0.7, "largest_clamped_film_e31f_C_per_m2": 0.22, "largest_harvesting_figure_GPa": 0.54, "e_C_per_m2": {"e14": -0.14, "e16": 0.01, "e21": 0.09, "e22": -0.05, "e23": -0.09, "e25": -0.06, "e34": 0.08, "e36": -0.06}, "d_pC_per_N": null, "elastic_constants_GPa": {"C11": 78.3, "C12": 46.4, "C13": 43.4, "C22": 108, "C23": 37.6, "C33": 101, "C44": 29.9, "C55": 31.8, "C66": 30.0, "C15": 5.1, "C25": -4.7, "C35": 12.5, "C46": -4.6}}, "structure": {"cell": {"a": 4.887, "b": 7.178, "c": 6.654, "beta": 95}, "sites": [["Sr", "2a", 0.0334, 0, 0.3129], ["Mo", "2a", 0.4624, 0.9955, 0.7795], ["F", "2a", 0.1708, 0.9812, 0.9515], ["F", "2a", 0.1949, 0.8224, 0.6368], ["F", "2a", 0.2004, 0.1807, 0.6486], ["F", "2a", 0.302, 0.2836, 0.198], ["F", "2a", 0.309, 0.7107, 0.2279], ["F", "2a", 0.364, 0.5101, 0.9441], ["F", "2a", 0.4324, 0.4987, 0.4982]], "relaxed_in": "r²SCAN+U (U = 2.7 eV on Mo)", "starting_structure": "a guess, made by putting other elements into another crystal's structure, and relaxing or resizing it with learned potentials"}, "ground_state": {"method": "r²SCAN+U", "program": "dft", "energy_above_hull_meV_per_atom": 0, "magnetic_order": "ferromagnetic", "kind_of_order_is_decided_in_this_method": false}, "notes_on_the_results": {"notes": ["Strain coefficients, for a free crystal, as calculated but too unsure to count: d₁₄ = −4.7, d₁₆ = −0.4, d₂₁ = 2.8, d₂₂ = −1.3, d₂₃ = −1.4, d₂₅ = −2.0, d₃₄ = 2.4 and d₃₆ = −1.6 pC/N.", "The longitudinal e is largest in size along (x, y, z) = (−0.62, 0.54, 0.57), at +0.12 C/m². Of that, +0.02 comes from the electrons with the atoms held, and +0.10 from the atoms' shifts, to which the vibration at 64 cm⁻¹ (88% F, by kinetic energy) gives +0.07.", "A plate's most nearly longitudinal thickness vibration has a coupling k² of up to 0.2%, with the plate's normal along (x, y, z) = (−0.62, 0.47, 0.63). Along it, the static permittivity with the cell held is 9.8, and the stiffness against stretching is 94 GPa. A shear thickness vibration's k² is up to 0.7%, with the normal along (x, y, z) = (−0.52, 0.00, 0.85). Its motion is along (x, y, z) = (0.00, 1.00, 0.00), with an e of 0.15 C/m² in size and a stiffness at zero field of 34.0 GPa. The static permittivity along that normal is 9.6.", "In a film that its substrate holds in the plane, the transverse coefficient e₃₁,f, which is the charge on its faces for a stretch in the plane, is up to 0.22 C/m² in size, with the film's normal along (x, y, z) = (−0.66, 0.54, 0.52). With that normal, e₃₁,f is −0.22 C/m² for a stretch along (x, y, z) = (0.00, −0.69, 0.72), against −0.03 for one across that. Of the −0.22, −0.02 comes from the electrons with the atoms held, and −0.20 from the atoms' shifts, to which the vibration at 64 cm⁻¹ (88% F, by kinetic energy) gives −0.10. The harvesting figure e₃₁,f²/ε is up to 0.54 GPa, with the normal along (x, y, z) = (−0.64, 0.55, 0.53), where the film's relative permittivity is 9.9.", "The strain coefficients d are too unsure to count one by one, since together they would change by more than a quarter with C₁₁, C₂₂, … C₆₆ each 1 GPa stiffer and the vibrations stiffer by their likely error. Most of that change comes from the vibrations, the lowest of which is at 38 cm⁻¹. The largest longitudinal d is less sensitive, and is 2.0 pC/N in size, with the field along (x, y, z) = (−0.65, 0.52, 0.55). A plate's largest voltage coefficient g is less sensitive, and is 23.2 mV m/N in size, with the field along (x, y, z) = (−0.62, 0.53, 0.57). The largest shear coefficient is less sensitive, and is 5.0 pC/N in size, with the field along (x, y, z) = (−0.98, 0.00, 0.21). The hydrostatic coefficient, which is the polarisation that an equal pressure on all sides gives, is less sensitive, and is 0.1 pC/N in size. For a field along the polar axis, in whichever sense gives the larger result, the least of the three principal strain coefficients is −1.6 pC/N.", "For comparison, the crystal was relaxed again and calculated wholly in PBEsol, with a U of 4.38 eV on Mo. Its volume there is 0.1% larger. Its gap on the k-mesh is then 1.80 eV. That gives a largest longitudinal e of 0.18 C/m² and d of 4.7 pC/N, though a small error in the forces would change that d by more than a quarter. That relaxation, and any run in PBEsol with phonons or Berry phases, count in this record's times, but not in its values.", "The remaining notes are on the crystal's structure and ground state.", "The crystal's relaxation began in space group P2_1/m with 18 atoms in the primitive cell, and didn't keep that symmetry.", "The magnetic order is undecided, since the lowest states are too close to rank with confidence."]}, "run_times": {"this_property": ["r²SCAN+U finite-difference Γ-point phonons with their ground state (18 atoms, 72 k-points, spin-polarised): 11 min on 16 vCPUs (AMD EPYC).", "r²SCAN+U single point with Berry-phase polarisation, 64 runs (18 atoms, spin-polarised): from 21 s to 55 s (both of those: 175 k-points) on 16 vCPUs, summing to 34 min.", "HSE06 single point (18 atoms, 24 k-points, spin-polarised): 2.7 min on 16 vCPUs (AMD EPYC).", "HSE06 DFPT permittivity and Born charges with their ground state (18 atoms, 24 k-points, further k-points of its own for the field's response, spin-polarised): 5.5 min on 32 vCPUs (AMD EPYC).", "PBEsol+U single point, 4 runs (18 atoms, spin-polarised): from 7 s (24 k-points, light settings) to 17 s (40 k-points) on 4 vCPUs (AMD EPYC), summing to 47 s.", "PBEsol+U single point (18 atoms, 168 k-points, spin-polarised): 20 s on 16 vCPUs (AMD EPYC).", "PBEsol+U search for the lowest filling of the orbitals, 2 runs (18 atoms, 12 k-points, spin-polarised, light settings): 6 s to 2.9 min each on 4 vCPUs (AMD EPYC).", "PBEsol+U relaxation (18 atoms, 40 k-points, spin-polarised, 11 steps): 36 s on 16 vCPUs (AMD EPYC).", "PBEsol+U single point with band energies, 2 runs (18 atoms, 168 k-points, spin-polarised): 21 s (bands at 27 k-points) and 31 s (bands at 109 k-points) on 16 vCPUs (AMD EPYC).", "PBEsol+U DFPT Γ-point phonons, permittivity and Born charges with their ground state (18 atoms, 72 k-points, further k-points of its own for the field's response, spin-polarised): 2.8 min on 16 vCPUs (AMD EPYC).", "PBEsol+U single point with Berry-phase polarisation, 9 runs (18 atoms, 175 k-points, spin-polarised): 20 to 44 s each on 16 vCPUs, summing to 4.4 min.", "Together these used 18 vCPU-hours."]}}